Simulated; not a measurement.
{"film": "amorphous In–Ga–Zn oxide (In:Ga:Zn = 2:1:2)", "defect": "one H in an oxygen vacancy", "method": "Plane-wave PAW DFT in VASP 6.6.1, with the potentials In_d, Ga_d_GW, Zn, O and H, at 450 eV, in a periodic amorphous cell of about 72 metal atoms, made self-consistent at the one k-point (¼, ¼, ¼). Each run begins with a rough one in PBEsol, which in a charged cell gives a BRMIX warning, as it starts from neutral atoms. Every run is a single point at a structure that r²SCAN relaxed in our DFT code, in a cell that a learned potential had quenched. A defect's structure is a minimum from a search about one site. It needn't be the lowest there, nor its charge the stable one. The cell has one defect for about 100 O, and a uniform background cancels any charge. Its O are matched to the perfect film's by the least movement, which also names any vacant site, and a distance from the defect is from the nearest of that site and its H. r²SCAN and LAK are meta-GGAs, and HSE06 is a screened hybrid. A hyperfine coupling, as ESR or ENDOR sees it, is between the cell's one unpaired electron and a nucleus, with the atoms at rest, scalar relativity and no spin–orbit coupling. It has an isotropic (Fermi contact) part and a dipolar one, and its principal values include both. The core's polarisation is included for O, and left out for the metals. The nuclear g-factors are 5.586 for ¹H, −0.758 for ¹⁷O, 1.231 for ¹¹⁵In, 1.344 for ⁶⁹Ga and 0.350 for ⁶⁷Zn, from PySCF's table. An atom's spin is that within its own sphere, so the atoms' spins add up to less than one, and H's small sphere holds only about 37% of a neutral H atom's. The spread is the share of the atoms over which the spin lies, by the participation ratio of their spins' sizes. The pattern's standard deviation is that in field of all the ESR lines together, resolved splittings included, from the couplings of all the cell's In, Ga and H, taken as those isotopes, over all directions, at a g of 2 and in a much greater field. It isn't one line's width, and where one nucleus gives most of it, ESR may see separate lines. In, Ga and Zn count as bonded to O within 2.65, 2.35 and 2.5 Å, and to H within 2.45, 2.2 and 2.25, and H to O within 1.3.", "film's_making": "The film is modelled by 7 cubic, periodic and stoichiometric cells of 161 atoms, with no surface and no hydrogen of their own. A learned potential cooled each from a melt, at 10 K/ps from 1,900 to 700 K, at no pressure. 1 more of this film's cells was dropped for beginning to crystallise. r²SCAN relaxed the cells to zero pressure, though a cube keeps a shear stress of about 1 GPa, and aged them: it put a vacancy (neutral, and +2) or a proton at each O, or a hydride beside each metal atom, relaxed, undid that and relaxed again, and kept any form that was over 0.04 eV lower with no O–O or metal–metal bond. A wider search can still find lower ones. A sputtered or ALD film isn't made so, and its structure may differ.", "known_errors": "Such a form is almost never the stable one, and many sites have none. Of about 2,100, 99% lay over the mean of the two neighbouring charges in HSE06, and a neutral H atom by 1.7 to 3.2 eV. In eight small radicals in r²SCAN, each element's largest principal values were on average within 3% of those of PySCF with all electrons. In another, whose spin lies in a p orbital of O, r²SCAN's isotropic part there was 50% too large, and HSE06's 4%. At a Zn with spin in its d shell, the core's term that is left out can exceed the isotropic coupling. In six defects' cells in r²SCAN, four k-points moved the largest isotropic coupling by at most 3%, though in three the gap closed, so a larger cell, which wasn't tried, might not hold the electron so. LAK's and HSE06's values are at r²SCAN's structure, and would differ at their own. No second code has repeated a film.", "lab_check": "Against the largest principal values at ten nuclei, of interstitial Zn in ZnSe, H in CaF₂, muonium in MgO and the radicals ZnH, GaO and InO, HSE06's median miss was 5%, with eight within 30%, which passes our bars of 15% and three quarters. r²SCAN's was 5%, and LAK's 6%. But the only Ga and In among them, in GaO and InO, were 46 and 68% too small in HSE06, 30 and 44% in r²SCAN, and 10 and 12% in LAK. We found no measured coupling of a vacancy, or in a film.", "series": "Hyperfine couplings: single H atoms in oxygen vacancies in amorphous In–Ga–Zn oxide (In:Ga:Zn = 2:1:2)", "cell": {"name": "cell 6, site 117, from a later search", "atoms_with_no_defect": "In28 Ga14 Zn28 O91", "side_Å": 12.82, "film's_density_g/cm³": 6.03}, "charge": "0", "hydrogen_is": "H on metal", "metals_about_the_vacant_site_in_the_perfect_film": "In2Zn", "about_this_form": ["In r²SCAN this form's highest filled level lies over the conduction edge or within 0.3 eV of it, so in a larger cell the band may take its electrons."], "electrons": "one more than O²⁻, OH⁻, H⁻ and H₂ need", "spin's_spread": {"r²SCAN": 0.052, "LAK": 0.05, "HSE06": 0.045}, "atom_with_the_most_spin_in_its_sphere": {"r²SCAN": "In 16", "LAK": "In 16", "HSE06": "In 16"}, "nuclei,_which_are_any_H_and_the_atoms_with_the_most_spin_or_contact_density": [{"nucleus": "¹H of atom 160", "neighbours_(and_how_many_O_each_metal_has)": "Zn at 1.69 Å (2 O), In at 1.84 Å (4 O); nearest O at 2.78 and 2.79 Å", "spin_in_s,_p_and_d": {"r²SCAN": "0.010 0.002 0.000", "LAK": "0.006 0.002 0.000", "HSE06": "0.007 0.002 0.000"}, "isotropic_coupling_MHz": {"r²SCAN": 38.4, "LAK": 24.7, "HSE06": 28.4}, "principal_values_MHz": {"r²SCAN": [31.9, 32.3, 51.0], "LAK": [17.6, 17.9, 38.5], "HSE06": [21.4, 21.6, 42.2]}}, {"nucleus": "¹¹⁵In of atom 16", "neighbours": "O at 2.10, 2.10, 2.12 and 2.13 Å; nearest metal Zn at 2.77 Å", "from_the_defect_Å": 2.32, "in_the_perfect_film": "O at 2.04, 2.09, 2.11, 2.11 and 2.12 Å; nearest metal Zn at 2.90 Å", "moved_from_there_Å": 0.57, "spin_in_s,_p_and_d": {"r²SCAN": "0.074 0.057 0.015", "LAK": "0.079 0.064 0.012", "HSE06": "0.091 0.060 0.017"}, "isotropic_coupling_MHz": {"r²SCAN": 2280, "LAK": 2239, "HSE06": 2523}, "principal_values_MHz": {"r²SCAN": [2210, 2220, 2409], "LAK": [2166, 2171, 2381], "HSE06": [2447, 2453, 2668]}}, {"nucleus": "⁶⁷Zn of atom 66", "neighbours": "O at 1.90 and 1.99 Å; H at 1.69 Å; nearest metal In at 2.77 Å", "from_the_defect_Å": 1.69, "in_the_perfect_film": "O at 1.96, 1.97, 2.00 and 2.00 Å; nearest metal In at 2.90 Å", "moved_from_there_Å": 0.28, "spin_in_s,_p_and_d": {"r²SCAN": "0.053 0.060 0.006", "LAK": "0.056 0.065 0.004", "HSE06": "0.055 0.062 0.006"}, "isotropic_coupling_MHz": {"r²SCAN": 244, "LAK": 244, "HSE06": 243}, "principal_values_MHz": {"r²SCAN": [232, 234, 267], "LAK": [231, 233, 268], "HSE06": [230, 232, 266]}}, {"nucleus": "¹⁷O of atom 148", "neighbours_(and_how_many_O_each_metal_has)": "Zn at 1.95 Å (5 O), In at 2.04 Å (5 O), In at 2.10 Å (4 O)", "from_the_defect_Å": 2.86, "in_the_perfect_film": "Zn at 1.90 Å (5 O), In at 2.00 Å (4 O), In at 2.04 Å (5 O)", "moved_from_there_Å": 0.32, "spin_in_s,_p_and_d": {"r²SCAN": "0.007 0.077 0.000", "LAK": "0.008 0.080 0.000", "HSE06": "0.008 0.077 0.000"}, "isotropic_coupling_MHz": {"r²SCAN": -65.8, "LAK": -68.7, "HSE06": -68.1}, "principal_values_MHz": {"r²SCAN": [-51.0, -51.2, -95.1], "LAK": [-54.6, -55.2, -96.2], "HSE06": [-52.9, -53.3, -98.2]}}, {"nucleus": "¹⁷O of atom 111", "neighbours_(and_how_many_O_each_metal_has)": "Ga at 1.84 Å (4 O), In at 2.13 Å (4 O), In at 2.19 Å (6 O)", "from_the_defect_Å": 3.82, "in_the_perfect_film": "Ga at 1.81 Å (4 O), Zn at 2.00 Å (4 O), In at 2.11 Å (5 O)", "moved_from_there_Å": 1.52, "spin_in_s,_p_and_d": {"r²SCAN": "0.010 0.059 0.000", "LAK": "0.010 0.064 0.000", "HSE06": "0.011 0.057 0.000"}, "isotropic_coupling_MHz": {"r²SCAN": -89, "LAK": -90, "HSE06": -91}, "principal_values_MHz": {"r²SCAN": [-78, -78, -111], "LAK": [-79, -79, -112], "HSE06": [-80, -80, -114]}}, {"nucleus": "¹¹⁵In of atom 7", "neighbours": "O at 2.03, 2.13, 2.19 and 2.22 Å; H at 1.84 Å; nearest metal Zn at 3.12 Å", "from_the_defect_Å": 1.84, "in_the_perfect_film": "O at 2.04, 2.15, 2.19, 2.20, 2.23 and 2.24 Å; nearest metal Zn at 3.03 Å", "moved_from_there_Å": 0.17, "spin_in_s,_p_and_d": {"r²SCAN": "0.025 0.022 0.004", "LAK": "0.026 0.024 0.003", "HSE06": "0.028 0.021 0.003"}, "isotropic_coupling_MHz": {"r²SCAN": 766, "LAK": 729, "HSE06": 774}, "principal_values_MHz": {"r²SCAN": [743, 744, 812], "LAK": [705, 706, 775], "HSE06": [750, 751, 821]}}, {"nucleus": "¹¹⁵In of atom 2", "neighbours": "O at 2.06, 2.11, 2.19, 2.26, 2.29 and 2.49 Å; nearest metal Ga at 2.86 Å", "from_the_defect_Å": 5.68, "in_the_perfect_film": "O at 2.05, 2.07, 2.11, 2.20 and 2.39 Å; nearest metal Zn at 3.12 Å", "moved_from_there_Å": 0.21, "spin_in_s,_p_and_d": {"r²SCAN": "0.007 0.004 0.002", "LAK": "0.006 0.005 0.002", "HSE06": "0.007 0.004 0.001"}, "isotropic_coupling_MHz": {"r²SCAN": 209, "LAK": 175, "HSE06": 179}, "principal_values_MHz": {"r²SCAN": [203, 204, 219], "LAK": [168, 169, 186], "HSE06": [173, 173, 190]}}], "ESR_pattern's_standard_deviation_mT": {"whole": {"r²SCAN": 247.9, "LAK": 242.6, "HSE06": 271.6}, "without_the_nucleus_that_adds_most": {"r²SCAN": 81.7, "LAK": 77.0, "HSE06": 81.6}}, "run_times": ["r²SCAN single point with spin, and hyperfine couplings, in VASP (161 atoms): 1,569 s on 16 vCPUs (AMD EPYC).", "LAK single point with spin, and hyperfine couplings, in VASP (161 atoms): 1,970 s on 16 vCPUs (AMD EPYC).", "HSE06 single point with spin, and hyperfine couplings, in VASP (161 atoms): 3,189 s on 32 vCPUs (Intel Xeon)."]}